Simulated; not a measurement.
{"formula": "Na3PaU2S6", "space_group": "C2/m", "property": "plasma frequency and Fermi velocity", "method": {"name": "r²SCAN", "program": "The DFT code and BoltzTraP2 26.3.1", "known_error": "In our tests on 28 metals, its plasma frequencies missed the measured ones by 13% in the median and were mostly too high, most of all in the magnets Fe and FeSn, at 1.7 and 2.6 times the measured."}, "notes": ["BoltzTraP2 interpolated the bands from 860 irreducible k-points. The sums over the Fermi surface are at 300 K, without spin–orbit coupling. The plasma frequency is Drude's, unscreened. All electrons are taken to have one mean free path λ, which isn't calculated. Correlations that make electrons heavier are left out.", "In reality an actinide's 5f bands are much changed by spin–orbit coupling and by correlation, which are left out, so these figures are only a rough guide wherever those bands reach the Fermi level.", "These are the figures of the magnetic order that is given, and can change much with that order.", "The remaining notes are on the crystal's structure and ground state.", "Few compounds of Pa have been made, so a missing competing phase is likelier than usual.", "A partly filled 5f shell has several states in r²SCAN, and a calculation can end in one that is up to 0.1 eV per atom above the lowest, with another gap and another ranking of the magnetic orders.", "The ground state's moments on protactinium and uranium are the spins alone, without the orbital moments that spin–orbit coupling brings. The real moments on protactinium and uranium, and their order, may be quite different, or they may vanish.", "r²SCAN puts the filled 5f levels of protactinium and uranium too high and the empty ones too low, which can close a gap.", "r²SCAN can give a metal moments that are too large, or that the real one lacks, and can choose the wrong order."], "caution": "Some of these results are doubtful; see the notes after them.", "values": {"plasma_frequency_eV": 1.1, "rms_fermi_velocity_1e5_m_per_s": 1.87, "resistivity_times_mean_free_path_1e-16_ohm_m2": 78.9, "lowest_plasma_frequency_eV": 0.12, "highest_plasma_frequency_eV": 1.35, "resistivity_times_mean_free_path_along_best_axis_1e-16_ohm_m2": 51.7, "resistivity_times_mean_free_path_along_worst_axis_1e-16_ohm_m2": null}, "structure": {"cell": {"a": 6.862, "b": 11.884, "c": 7.18, "beta": 108.59}, "sites": [["Na", "2a", 0, 0, 0], ["Na", "4g", 0, 0.3323, 0], ["Pa", "2d", 0, 0.5, 0.5], ["U", "4h", 0, 0.1667, 0.5], ["S", "4i", 0.2512, 0, 0.7369], ["S", "8j", 0.2431, 0.3361, 0.7375]], "relaxed_in": "r²SCAN", "starting_structure": "a calculated one from the Alexandria database"}, "ground_state": {"method": "r²SCAN", "program": "dft", "energy_above_hull_meV_per_atom": 15, "magnetic_order": "antiferromagnetic"}, "notes_on_the_results": {"notes": ["The plasma frequency is 1.35 eV along b, 1.33 along a and 0.12 normal to the ab plane, with a root mean square of 1.10. On their own k-mesh, these sums have 0.31 states per eV and atom at the Fermi level.", "The resistivity times λ is 51.7 × 10⁻¹⁶ Ω m² along b, 53.9 along a and 6800 normal to the ab plane, with a harmonic mean of 78.9. A product of over 999 isn't given as a value, since it is only rough, and the k-mesh's noise can make it far too low.", "A plasma frequency under 0.2 eV may be mostly the k-mesh's noise."]}, "run_times": {"this_property": ["r²SCAN single point with band energies, 8 runs (24 atoms, 168 k-points, spin-polarised): from 2.9 min (bands at 430 k-points) to 17 min (bands at 320 k-points) on 16 vCPUs, summing to 67 min.", "BoltzTraP2, band interpolation and Boltzmann transport, 4 runs (24 atoms, 16 bands): from 3 s (44 irreducible k-points) to 5 s (860 irreducible k-points) on 4 vCPUs (Intel Xeon), summing to 17 s.", "Together these used 18 vCPU-hours."]}}